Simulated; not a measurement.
{"formula": "Sc4ZrAl2", "space_group": "R-3m", "property": "magnetic ordering temperature, exchange couplings and magnons", "method": {"name": "r²SCAN linear response, with a classical Monte Carlo", "program": "The DFT code and UppASD 6.0.2"}, "notes": ["The spins are turned slightly, with all the electrons free to relax, and the energy is mapped on E = −Σ J e·e over pairs of unit vectors, so a positive J favours parallel spins.", "The Curie–Weiss temperature is much rougher than an ordering temperature, and can have the wrong sign where couplings compete.", "A coupling's neighbours are the number of such pairs that an atom of its first site has, on average.", "An element's sites are numbered as they come in the structure."], "caution": "Some of these results are doubtful; see the notes after them.", "structure": {"cell": {"a": 4.88, "c": 22.071}, "sites": [["Sc", "6c", 0, 0, 0.1353], ["Sc", "6c", 0, 0, 0.4085], ["Zr", "3a", 0, 0, 0], ["Al", "6c", 0, 0, 0.2709]], "relaxed_in": "r²SCAN", "starting_structure": "a calculated one from the Alexandria database"}, "values": {"neel_temperature_K": 65, "mean_field_temperature_K": 98, "curie_weiss_temperature_K": 40, "model_keeps_the_order": true, "magnon_bandwidth_meV": 219, "fastest_magnon_speed_km_per_s": null, "mean_spins_with_what_they_induce_μB": {"Sc1": 0.43}, "chief_couplings": [{"pair": "Sc1–Sc1", "distance_Å": 3.14, "neighbours": 3, "spins": "parallel", "J_meV": 5.78}, {"pair": "Sc1–Sc1", "distance_Å": 4.88, "neighbours": 6, "spins": "parallel", "J_meV": -0.42}, {"pair": "Sc1–Sc1", "distance_Å": 5.8, "neighbours": 3, "spins": "parallel", "J_meV": 0.42}, {"pair": "Sc1–Sc1", "distance_Å": 5.97, "neighbours": 1, "spins": "opposed", "J_meV": -4.89}, {"pair": "Sc1–Sc1", "distance_Å": 7.58, "neighbours": 6, "spins": "parallel", "J_meV": 0.35}, {"pair": "Sc1–Sc1", "distance_Å": 7.71, "neighbours": 6, "spins": "opposed", "J_meV": -0.98}]}, "ground_state": {"method": "r²SCAN", "program": "dft", "energy_above_hull_meV_per_atom": 79, "magnetic_order": "antiferromagnetic", "kind_of_order_is_decided_in_this_method": false}, "notes_on_the_results": {"notes": ["No d or f shell in it has a moment of over 0.25 μB, so the model takes the atoms with the largest moments for its spins. Such moments needn't act as rigid spins, so its temperatures may be far off.", "In this calculation it is a metal. The moment on Sc2 (0.14 μB) counts as induced, and not as a spin. Induced moments are by Hirshfeld's partitioning.", "All of one atom's couplings add up to: Sc1 +25.2 meV. In such a sum each counts as positive where it favours this order. The model fades them out between 12 and 24 Å, and each sum is of the faded ones, though the chief couplings are given whole. In the model, parallel spins lie 7.4 meV per spin above this order, with the structure held.", "In the model this order is stable against every small turn, so no spiral, canting or other order lies lower.", "Moments this small change their size as they turn, which the model leaves out, so the temperatures may be wrong by a factor of two or more. Couplings that oppose this order cancel 32% of those that favour it. The Monte Carlo's figure is sensitive to errors in that share.", "The magnons are from linear spin-wave theory without anisotropy. The long waves' speed in the slowest direction couldn't be settled. The higher magnons would be broadened by the electrons' spin flips. The model holds these small moments at a fixed size, so its magnons may be far off.", "The response is on a k-mesh of 392 points, with a smearing of 0.1 eV.", "A metal's distant couplings converge slowly. In our test on 142 metals of up to 16 atoms, by the force theorem, a k-mesh 1.5 times as fine, with the couplings faded out by 36 Å, changed the mean-field temperature by a median 1%. It changed those stiffnesses and magnon speeds that we would give as values by a median 3%, and one in ten by over 14%, and it reversed the order's stability against small turns in 9 of the metals.", "The state that began with all its spins parallel has lost its moments, and lies 1.4 meV per spin above this order in r²SCAN, which is far less than parallel spins do in the model. The long magnons' speed rests on that energy, so the model's, 36 km/s, isn't given as a value.", "The remaining notes are on the crystal's structure and ground state.", "The magnetic order is undecided, since the lowest states are too close to rank with confidence. Only some starts reach its moments, and DFT often gives such a metal moments that the real one lacks, so this one's may not be real."]}, "run_times": {"this_property": ["r²SCAN single point (14 atoms, 64 k-points, spin-polarised, light settings): 33 s on 4 vCPUs (Intel Xeon).", "r²SCAN single point with exchange couplings (14 atoms, 392 k-points, spin-polarised): 9.7 min on 16 vCPUs (Intel Xeon).", "UppASD, classical Heisenberg Monte Carlo temperature scan with the model's ground state and spin waves (4 spins and 1,520 couplings per cell, supercells of some thousands of spins): 9.2 min on 2 vCPUs (AMD EPYC).", "Together these used 2.9 vCPU-hours."]}}